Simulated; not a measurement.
{"formula": "RbLiSeF6", "space_group": "P312", "property": "orbital make-up of the electronic states", "method": {"name": "r²SCAN, with Löwdin's projections of the states", "program": "our DFT code", "known_error": "In our tests on 61 crystals, our DFT code and VASP agreed within 0.05 eV on a centre and 1 point on a share nine times in ten, but another choice of orbitals often changes a share by 10 to 60% of itself, and typically moves a centre by 0.1 eV, or by 0.3 for an early metal's d and 0.7 for a metal's p."}, "notes": ["Our DFT code projects the states on free atoms' orbitals, made orthogonal by Löwdin's method, and our own script averages over energy, so counts and shares are approximate.", "A shell's centre is the mean energy of the middle 80% of its filled states, over all its element's atoms, and its marks are the means around their 10% and 90% points. Its count includes its share of the bonds, so a formally empty shell has one too.", "What a shell has below the lowest energy that is counted, as in the 2s bands of N, O and F, is left out, so its count can be short.", "Energies are from the valence-band top, and states are counted down to −12 eV, or −17 for Rb 4p. A shell may have gaps between its marks, so its centre is a mean and needn't be a level. Weight in a distant band can pull a mark far out, and the centre too.", "The shares of the highest filled and the lowest empty state are means over any states that are degenerate with them. Those within 0.3 eV can differ, since a flatter band nearby can outweigh that state.", "The rest of the states lies in shells that aren't named, such as most elements' outer s, or in no orbital, as between the atoms. Most metals' empty p shells aren't projected on, so their neighbours' counts and shares take in part of that weight.", "These states are calculated without spin–orbit coupling, which would split Rb 4p and Se 4p.", "The remaining notes are on the crystal's structure and ground state.", "The gap of a halide in r²SCAN is typically 25 to 35% too narrow, by our tests."], "values": {"filled_shells": {"Rb 4p": {"electrons_per_atom": 6.0, "centre_eV": -8.15, "lower_mark_eV": -8.2, "upper_mark_eV": -7.8}, "Se 4p": {"electrons_per_atom": 1.7, "centre_eV": -6.2, "lower_mark_eV": -6.3, "upper_mark_eV": -6.1}, "F 2p": {"electrons_per_atom": 5.5, "centre_eV": -3.26, "lower_mark_eV": -5.5, "upper_mark_eV": -2.1}}, "shares_within_0.3_eV_of_the_valence_band_top_percent": {"F 2p": 75, "the rest": 25}, "shares_within_0.3_eV_of_the_conduction_band_bottom_percent": {"Se 4p": 59, "F 2p": 28, "the rest": 13}, "shares_of_the_highest_filled_state_percent": {"F 2p": 75, "the rest": 25}, "shares_of_the_lowest_empty_state_percent": {"Se 4p": 54, "F 2p": 25, "the rest": 21}}, "structure": {"cell": {"a": 5.294, "c": 6.139}, "sites": [["Rb", "1a", 0, 0, 0], ["Li", "1d", "1/3", "2/3", 0.5], ["Se", "1f", "2/3", "1/3", 0.5], ["F", "6l", 0.3843, 0.013, 0.6799]], "relaxed_in": "r²SCAN", "starting_structure": "a calculated one from the Alexandria database"}, "ground_state": {"method": "r²SCAN", "program": "our DFT code", "energy_above_hull_meV_per_atom": 100, "magnetic_order": "none"}, "notes_on_the_results": {"notes": ["The highest energy at which Rb 4p holds most of the states is −8.03 eV, and the next band begins 1.65 eV above that."]}, "run_times": {"this_property": ["Our DFT code, r²SCAN single point with density of states (9 atoms, 144 k-points, 1,296-point k-mesh for the density of states): 13 s on 16 vCPUs (Intel Xeon)."]}}